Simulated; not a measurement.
{"formula": "LaNb7O12", "space_group": "P2_1/c", "property": "point defect", "of": {"defect": "O vacancy", "site": ["O", "2a", 0, 0, 0]}, "method": {"name": "HSE06 supercell at one k-point, with the atoms held where r²SCAN left them after a search in PBEsol, and corrected for its size", "program": "VASP 6.6.1, with our DFT code for the band gap and the permittivities, and pydefect 0.10.1 for the correction", "known_error": "Seven anion vacancies' levels were 0.5 eV from measured ones on average."}, "notes": ["Charges from +2 to −2 were calculated, in a supercell of 80 atoms whose images lie 9.2 Å apart. There, at one mean-value k-point, away from Γ, VASP relaxed 13 defect structures with PBEsol, and then, with r²SCAN, the best at each charge that the defect held. A relaxation stops, often at its first step in the second functional, once it is predicted to gain under 4 meV more in the first or 8 meV in the second, and that gain is counted. One that runs out of steps may have up to 50 meV left. The size correction (after Kumagai and Oba) uses a static permittivity of 24 to 39 by axis. Of three sites it is on the one that is lowest at a charge of 0, by 0.52 and 0.71 eV in PBEsol. Its other charges were started only there, and on another site its levels may differ. Of the 13 sites that O has, only three were calculated.", "VASP then ran HSE06 on one of the defect's structures and on the perfect cell, with the atoms held. Those are the states that were stable in r²SCAN or might become so, and the hybrid hasn't tested any other charge. The valence-band top is the perfect cell's highest level, moved by r²SCAN's step from its k-point to the true top, and the gap of 1.2 eV is HSE06's by our DFT code."], "caution": "Some of these results are doubtful; see the notes after them.", "values": {"host_band_gap_eV": 1.21, "stable_charges": null, "transition_levels": [{"charges": "+2/+1", "above_valence_band_eV": null, "below_conduction_band_eV": null}, {"charges": "+1/0", "above_valence_band_eV": null, "below_conduction_band_eV": null}]}, "structure": {"cell": {"a": 10.797, "b": 9.226, "c": 10.341, "beta": 104.35}, "sites": [["La", "4e", 0.3335, 0.017, 0.0508], ["Nb", "4e", -0.0001, 0.1146, 0.8398], ["Nb", "4e", 0.1489, 0.6273, 0.9613], ["Nb", "4e", 0.1553, 0.1254, 0.6176], ["Nb", "4e", 0.2799, 0.1159, 0.4075], ["Nb", "4e", 0.2824, 0.6235, 0.2324], ["Nb", "4e", 0.4118, 0.6343, 0.0319], ["Nb", "4e", 0.419, 0.1192, 0.6846], ["O", "2a", 0, 0, 0], ["O", "2c", 0, 0, 0.5], ["O", "4e", 0.0043, 0.2323, 0.6839], ["O", "4e", 0.1363, 0.741, 0.621], ["O", "4e", 0.1388, 0.5056, 0.7839], ["O", "4e", 0.1508, 0.0089, 0.7937], ["O", "4e", 0.1508, 0.236, 0.9541], ["O", "4e", 0.2809, 0.7291, 0.4208], ["O", "4e", 0.2912, 0.2313, 0.2206], ["O", "4e", 0.4139, 0.7304, 0.6873], ["O", "4e", 0.4238, 0.2491, 0.0186], ["O", "4e", 0.4292, 0.502, 0.3562], ["O", "4e", 0.4309, 0.5007, 0.8621]], "relaxed_in": "r²SCAN", "starting_structure": "a calculated one from the Materials Project"}, "ground_state": {"method": "r²SCAN", "program": "our DFT code", "energy_above_hull_meV_per_atom": 0, "magnetic_order": "none"}, "notes_on_the_results": {"notes": ["As the Fermi level rises through the gap, the defect's charge seems to go from +2 to +1, then 0. (+2/+1) isn't settled: at a charge of +1, its electron might trap itself in so polar a crystal, and no distortion that would trap it was calculated. (+1/0) isn't settled: at a charge of +1, its electron might trap itself in so polar a crystal, and no distortion that would trap it was calculated. It isn't known whether the defect can turn negative.", "Counting from the valence-band top, the study from r²SCAN's energies, in the same gap, has (+2/+1) not settled; (+1/0) not settled. Not all of that study's levels are settled.", "At a charge of +2, its 2 nearest Nb (at first 1.96 Å away) move about 0.3 Å outwards.", "At a charge of +2, HSE06 leaves a force of 0.7 eV/Å, net of any in the perfect cell, on an atom, so that state might gain up to some tenths of an eV by relaxing.", "The remaining notes are on the crystal's structure and ground state.", "At its size, the gap in r²SCAN is typically 20 to 40% too narrow, by our tests, and can be under half the real one."]}, "run_times": {"this_property": ["Our DFT code, r²SCAN single point (80 atoms, 12 k-points): 94 s on 4 vCPUs (Intel Xeon Platinum 8488C).", "Our DFT code, HSE06 single point (80 atoms, 6 k-points): 5.6 min on 32 vCPUs (AMD EPYC).", "Our DFT code, r²SCAN single point with band energies (80 atoms, 24 k-points, bands at 4 k-points): 76 s on 4 vCPUs (Intel Xeon 6975P-C).", "Our DFT code, r²SCAN DFPT Γ-point phonons, permittivity and Born charges with their ground state (80 atoms, 36 k-points, further k-points of its own for the field's response): 46 s on one H100 GPU.", "pydefect, finite-size charge corrections, 10 runs: 2 to 3 s each on 4 vCPUs, summing to 25 s.", "Its runs, timed or not, include those on the perfect crystal, and the semilocal search for the defect's structures."]}}